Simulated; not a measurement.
{"material": "monolayer SnS on 1T-TaSe₂", "family": "contacts to monolayer semiconductors", "design": {"channel": "SnS", "contact": "1T-TaSe2", "face": null}, "system": "monolayer SnS on 1T-TaSe₂", "channel": "SnS", "contact": "1T-TaSe₂", "contact_structure": "1T", "contact_face": "(0001)", "method": "One unstrained sheet on a slab of the contact, relaxed in r²SCAN+rVV10 by our DFT code, with 0.1 eV of Gaussian smearing, from a structure that the learned potential PET-MAD had chosen and relaxed. The Fermi level and the electrostatic potential are from r²SCAN+rVV10 single points in our DFT code. The work of separation is from r²SCAN+rVV10 single points on the whole and its two parts, in our DFT code. The free sheet's HSE06 band edges, from our DFT code, with corrections for spin–orbit coupling and the k-mesh from r²SCAN+rVV10 in VASP 6.6.1 (our patched build), are placed by the electrostatic potential at the sheet's innermost atoms. The values are the cells' weighted mean. The contact's top face has distorted and its underside hasn't, so the change in the vacuum level is counted from that top face, with the sheet removed and the contact's atoms left in place. That face's work function is from a single point on each bare slab, in r²SCAN+rVV10 in our DFT code, and wasn't checked against experiment.", "check_against_measurements": {"summary": "Against published spectra of 18 monolayers on clean conductors (such as those of Bruix et al.), hole barriers were 0.20 eV off (root mean square, and 0.64 at worst), and the change from one channel to another 0.13 eV off, while three monolayer transistors' electron barriers (Xing et al. and Liu et al.) were 0.16 to 0.63 eV under the calculated ones. The change from one contact to another is much less sure: in those spectra it was 0.23 eV off, no better than predicting no change (0.20), and in devices, mostly of thicker flakes that were calculated as one sheet, it was 0.34 eV off against 0.42, a gain that rests on one laboratory's series, with only 5 of 14 large calculated changes measured at half their size or more. One more measured contact gave no result, as its relaxation didn't settle. A later comparison, with one spectrum each of MoSSe, WSSe, PtTe₂, phosphorene, arsenene and PbI₂ (such as that of Sakano et al.), was worse: their hole barriers were 0.38 eV off (0.73 for phosphorene), and a change of channel 0.41 eV, against 0.73 for predicting none. Beyond those, only the dichalcogenides of Mo and W, PtSe₂, InSe and GaSe were compared. The other properties, the metallic compounds and most of the other contacts weren't.", "properties": {"electron barrier": {"bar": "missed, with an error of 0.23 eV in a change of contact in spectra, against 0.20 for predicting no change, though it met the bar in devices and, over all the spectra, for a change of channel", "least_change_taken_as_resolved": "0.45 eV"}, "hole barrier": {"bar": "missed, with an error of 0.23 eV in a change of contact in spectra, against 0.20 for predicting no change, though it met the bar in devices and, over all the spectra, for a change of channel", "least_change_taken_as_resolved": "0.45 eV"}}, "failed": {"a barrier's change between two contacts, against spectra": "an error in a change of 0.23 eV, against a bar of 0.40 and 0.20 for predicting no change, though it beat that against devices"}}, "limits": "This is an ideal, clean and static contact to an undoped sheet, unlike a metal that is evaporated straight onto one. The free sheet's edges are moved rigidly, which leaves out the contact's screening of the gap and the mixing of their states. Barriers read from transistors can be far lower. Only pure Fe, Co and Ni have spin, and no charge density wave is looked for, though a contact's free top layer can relax into one. The sheet can shift one thin slab's work function by up to about 0.3 eV.", "definitions": "The electron barrier is the sheet's conduction edge less the Fermi level, and the hole barrier the Fermi level less its valence edge. The spacing is between the two facing planes of atoms. Each element of the sheet's lower face counts as a plane of its own, and the spacing is to the mean height of whichever lies lower. The work of separation parts the two without letting either relax.", "free_sheet": {"structure": "puckered", "lattice_A": [3.959, 4.351], "ionisation_energy_eV": 5.134, "electron_affinity_eV": 2.996}, "values": {"electron_barrier_eV": 1.725, "hole_barrier_eV": 0.413, "work_function_of_slab_underside_eV": 4.827, "work_function_of_bare_top_face_eV": 5.161, "vacuum_level_change_on_adding_sheet_eV": -0.392, "rigid_work_of_separation_J_per_m2": 0.382, "spacing_between_outer_planes_A": 3.067}, "cells": [{"contact_thickness": "2 layers", "contact_strains": [0.0394, -0.031], "area_A2": 137.8, "weight": 0.845, "values": {"electron_barrier_eV": 1.725, "hole_barrier_eV": 0.413, "work_function_of_slab_underside_eV": 4.824, "work_function_of_bare_top_face_eV": 5.167, "vacuum_level_change_on_adding_sheet_eV": -0.399, "rigid_work_of_separation_J_per_m2": 0.383, "spacing_between_outer_planes_A": 3.06}, "largest_force_eV_per_A": 0.053, "structure_from_learned_potential": {"cell_A": [[3.959, 8.701, 0.0], [-11.878, 8.701, 0.0], [0.0, 0.0, 29.839]], "symbols": ["Sn", "Sn", "S", "S", "Sn", "Sn", "S", "S", "Sn", "Sn", "S", "S", "Sn", "Sn", "S", "S", "Sn", "Sn", "S", "S", "Sn", "Sn", "S", "S", "Sn", "Sn", "S", "S", "Sn", "Sn", "S", "S", "Se", "Se", "Se", "Se", "Se", "Se", "Se", "Se", "Se", "Se", "Se", "Se", "Se", "Ta", "Ta", "Ta", "Ta", "Ta", "Ta", "Ta", "Ta", "Ta", "Ta", "Ta", "Ta", "Ta", "Se", "Se", "Se", "Se", "Se", "Se", "Se", "Se", "Se", "Se", "Se", "Se", "Se", "Se", "Se", "Se", "Se", "Se", "Se", "Se", "Se", "Se", "Se", "Se", "Se", "Se", "Ta", "Ta", "Ta", "Ta", "Ta", "Ta", "Ta", "Ta", "Ta", "Ta", "Ta", "Ta", "Ta", "Se", "Se", "Se", "Se", "Se", "Se", "Se", "Se", "Se", "Se", "Se", "Se", "Se"], "positions_A": [[-14.451, 20.543, 19.925], [-12.486, 22.761, 22.816], [-14.457, 20.99, 22.474], [-12.478, 23.15, 20.266], [-14.453, 24.912, 19.907], [-12.49, 27.101, 22.839], [-14.464, 25.346, 22.464], [-12.486, 27.505, 20.299], [-10.495, 16.206, 19.913], [-8.52, 18.399, 22.825], [-10.498, 16.641, 22.469], [-8.52, 18.797, 20.285], [-10.499, 20.554, 19.954], [-8.52, 22.758, 22.831], [-10.5, 20.998, 22.503], [-8.531, 23.158, 20.288], [-10.501, 24.92, 19.924], [-8.526, 27.094, 22.835], [-10.507, 25.343, 22.485], [-8.52, 27.487, 20.292], [-6.538, 11.861, 19.909], [-4.564, 14.047, 22.82], [-6.544, 12.292, 22.468], [-4.555, 14.439, 20.276], [-6.534, 16.19, 19.925], [-4.563, 18.408, 22.808], [-6.537, 16.641, 22.47], [-4.565, 18.808, 20.262], [-6.542, 20.568, 19.908], [-4.569, 22.747, 22.831], [-6.545, 20.994, 22.472], [-4.565, 23.144, 20.288], [-8.576, 7.839, 16.79], [-9.371, 11.315, 16.591], [-4.201, 3.818, 16.746], [-5.114, 7.286, 16.603], [-6.061, 10.521, 16.701], [-7.016, 14.012, 16.749], [0.015, -0.146, 16.706], [-0.91, 3.216, 16.876], [-1.786, 6.548, 16.691], [-2.753, 9.948, 16.86], [-3.529, 13.275, 16.67], [1.456, 5.883, 16.737], [0.696, 9.322, 16.683], [-6.88, 8.488, 15.067], [-7.174, 12.106, 15.123], [-2.3, 4.457, 15.065], [-2.975, 8.114, 15.099], [-4.154, 11.298, 15.087], [-5.096, 14.512, 15.112], [-9.933, 9.28, 15.113], [0.758, 3.872, 15.091], [0.095, 7.419, 15.113], [-0.99, 10.479, 15.113], [-5.374, 5.24, 15.092], [-8.693, 15.331, 15.079], [-1.197, 1.405, 15.077], [-8.007, 10.066, 13.505], [-8.953, 13.305, 13.587], [-3.646, 6.03, 13.473], [-4.71, 9.282, 13.575], [-5.506, 12.681, 13.336], [-6.549, 15.993, 13.562], [0.585, 1.974, 13.369], [-0.431, 5.359, 13.463], [-1.282, 8.682, 13.308], [-2.213, 12.033, 13.49], [-7.086, 6.564, 13.5], [2.012, 8.073, 13.443], [-2.88, 2.567, 13.493], [-8.528, 8.032, 10.252], [-9.442, 11.379, 10.252], [-4.264, 4.016, 10.252], [-5.178, 7.363, 10.252], [-6.091, 10.709, 10.252], [-7.005, 14.056, 10.252], [0.0, 0.0, 10.252], [-0.914, 3.347, 10.252], [-1.827, 6.693, 10.252], [-2.741, 10.04, 10.252], [-3.655, 13.387, 10.252], [1.523, 6.024, 10.252], [0.609, 9.371, 10.252], [-6.599, 8.701, 8.627], [-7.513, 12.048, 8.627], [-2.335, 4.685, 8.627], [-3.249, 8.032, 8.627], [-4.162, 11.379, 8.627], [-5.076, 14.725, 8.627], [-9.949, 9.371, 8.627], [1.015, 4.016, 8.627], [0.102, 7.363, 8.627], [-0.812, 10.709, 8.627], [-5.685, 5.355, 8.627], [-8.426, 15.394, 8.627], [-1.421, 1.339, 8.627], [-8.02, 10.04, 7.0], [-8.934, 13.387, 7.0], [-3.756, 6.024, 7.0], [-4.67, 9.371, 7.0], [-5.584, 12.717, 7.0], [-6.497, 16.064, 7.0], [0.508, 2.008, 7.0], [-0.406, 5.355, 7.0], [-1.32, 8.701, 7.0], [-2.234, 12.048, 7.0], [-7.106, 6.693, 7.0], [2.03, 8.032, 7.0], [-2.843, 2.677, 7.0]]}, "structure_after_dft": {"cell_A": [[3.959, 8.701, 0.0], [-11.878, 8.701, 0.0], [0.0, 0.0, 29.839]], "symbols": ["Sn", "Sn", "S", "S", "Sn", "Sn", "S", "S", "Sn", "Sn", "S", "S", "Sn", "Sn", "S", "S", "Sn", "Sn", "S", "S", "Sn", "Sn", "S", "S", "Sn", "Sn", "S", "S", "Sn", "Sn", "S", "S", "Se", "Se", "Se", "Se", "Se", "Se", "Se", "Se", "Se", "Se", "Se", "Se", "Se", "Ta", "Ta", "Ta", "Ta", "Ta", "Ta", "Ta", "Ta", "Ta", "Ta", "Ta", "Ta", "Ta", "Se", "Se", "Se", "Se", "Se", "Se", "Se", "Se", "Se", "Se", "Se", "Se", "Se", "Se", "Se", "Se", "Se", "Se", "Se", "Se", "Se", "Se", "Se", "Se", "Se", "Se", "Ta", "Ta", "Ta", "Ta", "Ta", "Ta", "Ta", "Ta", "Ta", "Ta", "Ta", "Ta", "Ta", "Se", "Se", "Se", "Se", "Se", "Se", "Se", "Se", "Se", "Se", "Se", "Se", "Se"], "positions_A": [[-14.391, 20.49, 19.762], [-12.432, 22.707, 22.69], [-14.41, 20.947, 22.301], [-12.438, 23.108, 20.144], [-14.408, 24.871, 19.771], [-12.422, 27.045, 22.708], [-14.407, 25.309, 22.32], [-12.43, 27.466, 20.161], [-10.429, 16.14, 19.712], [-8.49, 18.332, 22.716], [-10.456, 16.587, 22.274], [-8.474, 18.758, 20.177], [-10.446, 20.5, 19.783], [-8.468, 22.719, 22.67], [-10.452, 20.964, 22.315], [-8.473, 23.113, 20.114], [-10.456, 24.877, 19.741], [-8.471, 27.02, 22.709], [-10.452, 25.289, 22.312], [-8.471, 27.458, 20.165], [-6.485, 11.81, 19.752], [-4.515, 13.965, 22.74], [-6.499, 12.237, 22.32], [-4.509, 14.409, 20.204], [-6.469, 16.129, 19.814], [-4.504, 18.363, 22.691], [-6.495, 16.607, 22.339], [-4.522, 18.756, 20.142], [-6.505, 20.523, 19.772], [-4.518, 22.682, 22.72], [-6.496, 20.948, 22.325], [-4.507, 23.108, 20.172], [-8.516, 7.887, 16.799], [-9.292, 11.236, 16.618], [-4.221, 3.891, 16.765], [-5.077, 7.222, 16.573], [-5.995, 10.548, 16.596], [-6.922, 14.0, 16.78], [0.081, -0.128, 16.907], [-0.849, 3.209, 16.709], [-1.715, 6.578, 16.517], [-2.682, 9.957, 16.848], [-3.623, 13.298, 16.796], [1.621, 5.864, 16.575], [0.706, 9.365, 16.667], [-6.768, 8.368, 15.064], [-7.185, 12.164, 15.076], [-2.423, 4.376, 15.008], [-3.053, 8.2, 15.065], [-3.952, 11.406, 15.082], [-5.054, 14.676, 15.073], [-10.034, 9.142, 15.099], [1.01, 3.63, 15.038], [0.372, 7.474, 15.116], [-1.004, 10.739, 15.056], [-5.766, 5.079, 15.08], [-8.234, 15.51, 15.092], [-1.158, 1.118, 15.088], [-7.998, 10.002, 13.584], [-8.888, 13.342, 13.578], [-3.725, 5.995, 13.592], [-4.694, 9.321, 13.553], [-5.459, 12.685, 13.368], [-6.421, 15.976, 13.346], [0.563, 1.865, 13.311], [-0.369, 5.275, 13.616], [-1.229, 8.666, 13.41], [-2.207, 12.012, 13.255], [-7.075, 6.555, 13.378], [2.129, 7.97, 13.358], [-2.83, 2.497, 13.475], [-8.528, 8.032, 10.399], [-9.442, 11.379, 10.399], [-4.264, 4.016, 10.399], [-5.178, 7.363, 10.399], [-6.091, 10.709, 10.399], [-7.005, 14.056, 10.399], [0.0, 0.0, 10.399], [-0.914, 3.347, 10.399], [-1.827, 6.693, 10.399], [-2.741, 10.04, 10.399], [-3.655, 13.387, 10.399], [1.523, 6.024, 10.399], [0.609, 9.371, 10.399], [-6.599, 8.701, 8.774], [-7.513, 12.048, 8.774], [-2.335, 4.685, 8.774], [-3.249, 8.032, 8.774], [-4.162, 11.379, 8.774], [-5.076, 14.725, 8.774], [-9.949, 9.371, 8.774], [1.015, 4.016, 8.774], [0.102, 7.363, 8.774], [-0.812, 10.709, 8.774], [-5.685, 5.355, 8.774], [-8.426, 15.394, 8.774], [-1.421, 1.339, 8.774], [-8.02, 10.04, 7.14], [-8.934, 13.387, 7.14], [-3.756, 6.024, 7.14], [-4.67, 9.371, 7.14], [-5.584, 12.717, 7.14], [-6.497, 16.064, 7.14], [0.508, 2.008, 7.14], [-0.406, 5.355, 7.14], [-1.32, 8.701, 7.14], [-2.234, 12.048, 7.14], [-7.106, 6.693, 7.14], [2.03, 8.032, 7.14], [-2.843, 2.677, 7.14]]}}, {"contact_thickness": "2 layers", "contact_strains": [-0.014, -0.0317], "area_A2": 120.58, "weight": 0.155, "values": {"electron_barrier_eV": 1.723, "hole_barrier_eV": 0.415, "work_function_of_slab_underside_eV": 4.842, "work_function_of_bare_top_face_eV": 5.127, "vacuum_level_change_on_adding_sheet_eV": -0.355, "rigid_work_of_separation_J_per_m2": 0.374, "spacing_between_outer_planes_A": 3.108}, "largest_force_eV_per_A": 0.019, "structure_from_learned_potential": {"cell_A": [[-7.919, 4.351, 0.0], [-3.959, -13.052, 0.0], [0.0, 0.0, 30.047]], "symbols": ["Sn", "Sn", "S", "S", "Sn", "Sn", "S", "S", "Sn", "Sn", "S", "S", "Sn", "Sn", "S", "S", "Sn", "Sn", "S", "S", "Sn", "Sn", "S", "S", "Sn", "Sn", "S", "S", "Se", "Se", "Se", "Se", "Se", "Se", "Se", "Se", "Se", "Se", "Se", "Se", "Ta", "Ta", "Ta", "Ta", "Ta", "Ta", "Ta", "Ta", "Ta", "Ta", "Ta", "Ta", "Se", "Se", "Se", "Se", "Se", "Se", "Se", "Se", "Se", "Se", "Se", "Se", "Se", "Se", "Se", "Se", "Se", "Se", "Se", "Se", "Se", "Se", "Se", "Se", "Ta", "Ta", "Ta", "Ta", "Ta", "Ta", "Ta", "Ta", "Ta", "Ta", "Ta", "Ta", "Se", "Se", "Se", "Se", "Se", "Se", "Se", "Se", "Se", "Se", "Se", "Se"], "positions_A": [[-16.597, -19.02, 20.136], [-14.605, -16.817, 23.018], [-16.586, -18.573, 22.688], [-14.596, -16.419, 20.474], [-16.58, -14.674, 20.113], [-14.616, -12.474, 23.047], [-16.589, -14.228, 22.67], [-14.613, -12.065, 20.512], [-16.598, -10.319, 20.137], [-14.614, -8.113, 23.036], [-16.591, -9.876, 22.689], [-14.609, -7.729, 20.488], [-12.628, -19.026, 20.103], [-10.654, -16.822, 23.013], [-12.628, -18.58, 22.658], [-10.659, -16.429, 20.467], [-12.621, -14.652, 20.11], [-10.65, -12.464, 23.034], [-12.626, -14.22, 22.663], [-10.641, -12.062, 20.491], [-12.631, -10.313, 20.16], [-10.646, -8.112, 23.045], [-12.628, -9.87, 22.717], [-10.653, -7.725, 20.501], [-8.662, -10.306, 20.122], [-6.692, -8.111, 23.031], [-8.668, -9.871, 22.68], [-6.681, -7.724, 20.485], [-0.021, 0.023, 17.047], [-5.563, 1.839, 16.813], [-3.226, -0.737, 16.998], [-0.997, -3.173, 17.025], [-6.536, -1.339, 16.839], [-4.222, -3.921, 17.054], [-2.043, -6.511, 16.85], [-7.594, -4.681, 16.74], [-5.283, -7.235, 16.801], [-3.017, -9.839, 17.009], [-8.659, -7.97, 16.993], [-6.279, -10.478, 16.824], [-1.335, -1.243, 15.228], [-7.212, 0.756, 15.239], [-4.469, -2.12, 15.229], [-2.386, -4.414, 15.253], [-8.049, -2.543, 15.325], [-5.468, -5.13, 15.247], [-3.417, -8.15, 15.208], [-9.238, -6.19, 15.218], [-6.977, -8.462, 15.21], [-4.35, -11.255, 15.226], [-10.186, -9.234, 15.239], [-3.52, 0.994, 15.224], [-7.471, 2.468, 13.434], [-5.175, -0.125, 13.678], [-2.77, -2.621, 13.463], [-8.455, -0.794, 13.55], [-6.145, -3.317, 13.64], [-3.766, -5.971, 13.638], [-9.422, -4.11, 13.639], [-7.148, -6.546, 13.643], [-4.94, -9.222, 13.602], [-10.483, -7.4, 13.402], [-8.178, -9.961, 13.652], [-1.823, 0.592, 13.439], [0.0, 0.0, 10.346], [-5.609, 1.813, 10.346], [-3.299, -0.725, 10.346], [-0.99, -3.263, 10.346], [-6.599, -1.45, 10.346], [-4.289, -3.988, 10.346], [-1.98, -6.526, 10.346], [-7.589, -4.713, 10.346], [-5.279, -7.251, 10.346], [-2.97, -9.789, 10.346], [-8.578, -7.976, 10.346], [-6.269, -10.514, 10.346], [-1.43, -1.329, 8.675], [-7.039, 0.483, 8.675], [-4.729, -2.054, 8.675], [-2.42, -4.592, 8.675], [-8.029, -2.78, 8.675], [-5.719, -5.317, 8.675], [-3.409, -7.855, 8.675], [-9.018, -6.042, 8.675], [-6.709, -8.58, 8.675], [-4.399, -11.118, 8.675], [-10.008, -9.306, 8.675], [-3.739, 1.208, 8.675], [-7.479, 2.417, 7.0], [-5.169, -0.121, 7.0], [-2.86, -2.659, 7.0], [-8.469, -0.846, 7.0], [-6.159, -3.384, 7.0], [-3.849, -5.922, 7.0], [-9.458, -4.109, 7.0], [-7.149, -6.647, 7.0], [-4.839, -9.185, 7.0], [-10.448, -7.372, 7.0], [-8.139, -9.91, 7.0], [-1.87, 0.604, 7.0]]}, "structure_after_dft": {"cell_A": [[-7.919, 4.351, 0.0], [-3.959, -13.052, 0.0], [0.0, 0.0, 30.047]], "symbols": ["Sn", "Sn", "S", "S", "Sn", "Sn", "S", "S", "Sn", "Sn", "S", "S", "Sn", "Sn", "S", "S", "Sn", "Sn", "S", "S", "Sn", "Sn", "S", "S", "Sn", "Sn", "S", "S", "Se", "Se", "Se", "Se", "Se", "Se", "Se", "Se", "Se", "Se", "Se", "Se", "Ta", "Ta", "Ta", "Ta", "Ta", "Ta", "Ta", "Ta", "Ta", "Ta", "Ta", "Ta", "Se", "Se", "Se", "Se", "Se", "Se", "Se", "Se", "Se", "Se", "Se", "Se", "Se", "Se", "Se", "Se", "Se", "Se", "Se", "Se", "Se", "Se", "Se", "Se", "Ta", "Ta", "Ta", "Ta", "Ta", "Ta", "Ta", "Ta", "Ta", "Ta", "Ta", "Ta", "Se", "Se", "Se", "Se", "Se", "Se", "Se", "Se", "Se", "Se", "Se", "Se"], "positions_A": [[-16.603, -19.014, 19.998], [-14.603, -16.819, 22.888], [-16.586, -18.568, 22.544], [-14.595, -16.408, 20.335], [-16.58, -14.665, 19.976], [-14.616, -12.493, 22.938], [-16.597, -14.231, 22.525], [-14.619, -12.064, 20.403], [-16.6, -10.308, 20.005], [-14.622, -8.118, 22.928], [-16.593, -9.878, 22.55], [-14.618, -7.711, 20.373], [-12.642, -19.024, 19.971], [-10.66, -16.83, 22.884], [-12.633, -18.581, 22.519], [-10.662, -16.419, 20.331], [-12.619, -14.637, 19.954], [-10.65, -12.468, 22.911], [-12.625, -14.221, 22.503], [-10.645, -12.04, 20.366], [-12.648, -10.293, 20.056], [-10.652, -8.119, 22.943], [-12.638, -9.872, 22.608], [-10.662, -7.73, 20.389], [-8.666, -10.273, 20.005], [-6.69, -8.114, 22.915], [-8.672, -9.867, 22.563], [-6.684, -7.719, 20.36], [-0.031, 0.003, 17.057], [-5.567, 1.852, 16.798], [-3.237, -0.743, 16.98], [-0.987, -3.192, 17.023], [-6.534, -1.332, 16.789], [-4.245, -3.924, 17.009], [-2.011, -6.466, 16.785], [-7.603, -4.669, 16.698], [-5.28, -7.221, 16.786], [-2.993, -9.814, 16.952], [-8.645, -7.954, 16.969], [-6.257, -10.478, 16.796], [-1.338, -1.278, 15.211], [-7.197, 0.751, 15.21], [-4.475, -2.089, 15.188], [-2.35, -4.358, 15.217], [-8.005, -2.562, 15.25], [-5.521, -5.143, 15.221], [-3.408, -8.062, 15.194], [-9.2, -6.175, 15.171], [-6.95, -8.488, 15.21], [-4.338, -11.31, 15.218], [-10.204, -9.215, 15.221], [-3.592, 1.016, 15.222], [-7.471, 2.488, 13.406], [-5.202, -0.113, 13.638], [-2.789, -2.598, 13.424], [-8.47, -0.777, 13.508], [-6.128, -3.31, 13.575], [-3.774, -5.931, 13.618], [-9.424, -4.107, 13.594], [-7.132, -6.573, 13.612], [-4.912, -9.222, 13.623], [-10.464, -7.373, 13.383], [-8.187, -9.954, 13.639], [-1.836, 0.603, 13.456], [0.0, 0.0, 10.475], [-5.609, 1.813, 10.475], [-3.299, -0.725, 10.475], [-0.99, -3.263, 10.475], [-6.599, -1.45, 10.475], [-4.289, -3.988, 10.475], [-1.98, -6.526, 10.475], [-7.589, -4.713, 10.475], [-5.279, -7.251, 10.475], [-2.97, -9.789, 10.475], [-8.578, -7.976, 10.475], [-6.269, -10.514, 10.475], [-1.43, -1.329, 8.811], [-7.039, 0.483, 8.811], [-4.729, -2.054, 8.811], [-2.42, -4.592, 8.811], [-8.029, -2.78, 8.811], [-5.719, -5.317, 8.811], [-3.409, -7.855, 8.811], [-9.018, -6.042, 8.811], [-6.709, -8.58, 8.811], [-4.399, -11.118, 8.811], [-10.008, -9.306, 8.811], [-3.739, 1.208, 8.811], [-7.479, 2.417, 7.136], [-5.169, -0.121, 7.136], [-2.86, -2.659, 7.136], [-8.469, -0.846, 7.136], [-6.159, -3.384, 7.136], [-3.849, -5.922, 7.136], [-9.458, -4.109, 7.136], [-7.149, -6.647, 7.136], [-4.839, -9.185, 7.136], [-10.448, -7.372, 7.136], [-8.139, -9.91, 7.136], [-1.87, 0.604, 7.136]]}}], "notes_on_the_results": {"notes": ["in the first cell, the contact's top layer has distorted, by up to 0.34 Å, as in a charge density wave that fits this cell or by the sheet's pull, while the slab's bottom was held flat, so the barriers include any change that this makes in the contact", "in the second cell, the contact's top layer has distorted, by up to 0.29 Å, as in a charge density wave that fits this cell or by the sheet's pull, while the slab's bottom was held flat, so the barriers include any change that this makes in the contact"]}, "run_times": ["starting structure from the learned potential PET-MAD, 2 runs (100 to 110 atoms): 91 to 93 s each on 16 vCPUs (AMD EPYC).", "r²SCAN+rVV10 relaxation in our DFT code, 2 runs (100 to 110 atoms): 960 to 3,963 s each on 60 vCPUs (Intel Xeon).", "r²SCAN+rVV10 single point in our DFT code, 2 runs (100 to 110 atoms): 195 to 234 s each on 60 vCPUs (Intel Xeon).", "r²SCAN+rVV10 single points on the whole and its two parts in our DFT code, 2 runs (100 to 110 atoms): 138 to 199 s each on 60 vCPUs (AMD EPYC).", "single point in r²SCAN+rVV10, in our DFT code, 2 runs (72 to 78 atoms): 140 to 372 s each on 16 vCPUs (Intel Xeon)."]}